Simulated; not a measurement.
{"formula": "Cs2Sr2SbP", "space_group": "P4mm", "property": "effective masses", "method": {"name": "r²SCAN+rVV10 without spin–orbit coupling or phonons, as the bare bands' conductivity masses, averaged over each edge's carriers at 300 K", "program": "The DFT code and BoltzTraP2 26.3.1", "known_error": "In our tests against HSE06 with spin–orbit coupling, r²SCAN's mean masses were 8% off for the electrons of 12 semiconductors and 13% off for the holes of nine, which were mostly too light."}, "notes": ["A carrier's mass is the harmonic mean over directions.", "The distance to the next band is the least at one k-point, among the states within 0.1 eV of the edge.", "Spin–orbit coupling on its heavy atoms can change the masses markedly.", "The remaining notes are on the crystal's structure and ground state.", "The gap in r²SCAN+rVV10 is typically 20 to 30% too narrow, by our tests."], "caution": "Some of these results are doubtful; see the notes after them.", "values": {"electron_mass_mₑ": 0.29, "electron_masses_by_direction_mₑ": {"in the ab plane": 0.26, "along c": 0.35}, "electron_density_of_states_mass_mₑ": 0.28, "effective_density_of_conduction_states_at_300_K_per_cm3": 3.7e+18, "conduction_bottom_at": "Γ", "distance_to_the_next_conduction_band_eV": 0.05, "hole_mass_mₑ": 1.6, "hole_masses_by_direction_mₑ": {"in the ab plane": 1.9, "along c": 1.1}, "hole_density_of_states_mass_mₑ": 2.6, "effective_density_of_valence_states_at_300_K_per_cm3": 1.1e+20, "valence_top_at": "M", "distance_to_the_next_valence_band_eV": 0.0}, "structure": {"cell": {"a": 5.487, "c": 8.48}, "sites": [["Cs", "1a", 0, 0, 0], ["Cs", "1b", 0.5, 0.5, 0.2481], ["Sr", "2c", 0.5, 0, 0.6466], ["Sb", "1a", 0, 0, 0.4327], ["P", "1b", 0.5, 0.5, 0.8105]], "relaxed_in": "r²SCAN+rVV10", "starting_structure": "a calculated one from the Open Quantum Materials Database"}, "ground_state": {"method": "r²SCAN+rVV10", "program": "dft", "energy_above_hull_meV_per_atom": 20, "magnetic_order": "none"}, "notes_on_the_results": {"notes": ["With spin–orbit coupling the valence top is at Γ, so the holes' masses may differ from these."]}, "run_times": {"this_property": ["r²SCAN+rVV10 single point with band energies, 2 runs (6 atoms, 36 k-points): 14 s (bands at 53 k-points) and 15 s (bands at 30 k-points) on 4 vCPUs (Intel Xeon).", "r²SCAN+rVV10 single point with band energies, 4 runs (6 atoms, 36 k-points): from 13 s (bands at 246 k-points) to 36 s (bands at 320 k-points) on 16 vCPUs (Intel Xeon), summing to 81 s.", "BoltzTraP2, band interpolation and Boltzmann transport (6 atoms, 6 bands, 440 irreducible k-points): 12 s on 4 vCPUs (AMD EPYC).", "Together these used 24 vCPU-minutes."]}}